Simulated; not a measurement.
{"formula": "Ba2Sn3S8", "space_group": "C2/m", "property": "spin–orbit splittings at the band edges", "method": {"name": "r²SCAN with spin–orbit coupling", "program": "dft", "known_error": "In our tests on 11 semiconductors with no atom heavier than tellurium, r²SCAN's split-off energies were typically 5% under the measured ones (in Carrier and Wei, arXiv:cond-mat/0403409), while its gaps are usually too narrow, and its spin splittings have had only one test against measurement (Sakano et al., arXiv:1205.3005)."}, "notes": ["The bands, and so the gap, were made self-consistent with spin–orbit coupling, with no atom moved.", "The crystal has an inversion, which with time reversal keeps every level twofold, so no band's spins are split.", "Coordinates of k are in the reciprocal axes of the conventional cell.", "The remaining notes are on the crystal's structure and ground state.", "The gap in r²SCAN+rVV10 is typically 20 to 30% too narrow, by our tests."], "structure": {"cell": {"a": 14.926, "b": 7.628, "c": 6.589, "beta": 108.4}, "sites": [["Ba", "4i", 0.2679, 0, 0.8303], ["Sn", "2a", 0, 0, 0], ["Sn", "4h", 0, 0.2596, 0.5], ["S", "4i", 0.1004, 0, 0.4006], ["S", "4i", 0.386, 0, 0.5208], ["S", "8j", 0.0977, 0.2309, 0.8912]], "relaxed_in": "r²SCAN+rVV10", "starting_structure": "a calculated one from the Alexandria database"}, "values": {"r²SCAN_gap_without_the_coupling_eV": 1.41, "r²SCAN_gap_with_the_coupling_eV": 1.41, "valence_top_at": "near k = (0.18, 0.47, 0.15)", "conduction_bottom_at": "Γ", "valence_spin_splitting_meV": 0, "valence_spin_splitting_coefficient_α_eV_Å": 0, "conduction_spin_splitting_meV": 0, "conduction_spin_splitting_coefficient_α_eV_Å": 0}, "ground_state": {"method": "r²SCAN+rVV10", "program": "dft", "energy_above_hull_meV_per_atom": 75, "magnetic_order": "none"}, "notes_on_the_results": {"notes": ["Without the coupling, neither edge is a threefold level that lies clear of the other bands, so no split-off energy is given."]}, "run_times": {"this_property": ["r²SCAN single point, 2 runs (13 atoms): 9 s (30 k-points) and 18 s (120 k-points) on 4 vCPUs (AMD EPYC).", "r²SCAN single point with band energies (13 atoms, 30 k-points, bands at 62 k-points): 11 s on 16 vCPUs (AMD EPYC).", "r²SCAN single point with band energies, 2 runs (13 atoms, 30 k-points): 18 s (bands at 15 k-points) and 23 s (bands at 25 k-points) on 4 vCPUs (AMD EPYC).", "r²SCAN+SOC single point with band energies (13 atoms, 30 k-points, with a search for the band edges over many further k-points): 17 s on 16 vCPUs (AMD EPYC).", "Together these used 12 vCPU-minutes."]}}